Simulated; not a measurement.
{"material": "amorphous SiO₂/largely crystalline HfO₂ with an oxide layer of 75% Zr and 25% Sr", "family": "dipole layers between amorphous silica and largely crystalline hafnia", "design": {"dopant": "Sr", "codopant": "Zr", "share": 75}, "added_cations_1e14_per_cm2": {"Sr": 1.81, "Zr": 5.44}, "method": "Learned potentials made this structure. NEP89 quenched the two films, and PET-MAD relaxed them, and then, with every mass set to 25 u, melted the middle of the stack at 5000 K, held it at 3200 K for 4.5 ps, cooled it to 1400 K in 9 ps and then to 100 K, and relaxed it. r²SCAN at 500 eV (PAW, Γ point, dipole correction) then relaxed it for up to 12 steps, towards 0.12 eV/Å. Atoms tagged 0 stayed where the potentials put them, and those tagged 2 moved as one body. The undoped stacks' and crystalline oxides' values were calculated beforehand in the DFT code, with the same PAW files. A threshold shift is the vacuum step of a blank, which is the same stack with a layer of HfO₂, less this stack's.", "check_against_measurements": "This method missed its check: for six elements, differences between mean shifts were 0.32 V off, where 0.25 was allowed and predicting no change gives 0.44. That supports a large change's direction, and not its size. The other quantities are unchecked. Measured with Sr alone, in other stacks: the most negative of five caps of unknown dose (Kirsch et al., Applied Physics Letters, 2008), whose shifts were 0.25 to 0.6 V in size (Sivasubramani et al., VLSI Symposium 2007). No measured shift was compared for Zr.", "limits": "There is no silicon channel, gate metal or fixed charge, and the layer was put at the interface by hand. The potentials have no explicit long-range electrostatics. PET-MAD's energies favour large dipoles more than r²SCAN's do, so it probably exaggerates differences between layers. The slab's free faces can set its gap. The melt's height is fixed by an assumed volume for each oxide, which the added thickness mostly repeats.", "note": "This is one small glass. Its step scatters from glass to glass by 0.6 to 1.2 V, depending on the layer, so only the mean of many is a prediction. A state's shares are as the DFT code divides it among the atoms, and another division would give other shares.", "zero_of_the_shifts": "The blank only adds HfO₂ to HfO₂, which should shift nothing, yet its vacuum step lies 0.26 ± 0.05 V from that of the stack with no layer, for an unknown cause. So the zero of these shifts is unsure by about that much, and those from the blank were mostly more negative than the measured ones.", "threshold_shift_of_all_cells_V": {"mean": -0.429, "standard_error": 0.064, "cells": 127, "mean_from_the_stack_with_no_layer": -0.161}, "r2SCAN": {"vacuum_step_hafnia_less_silica_eV": 0.209, "slab_gap_eV": 3.911, "highest_filled_state_shares": {"Si": 0.01, "O": 0.96, "Hf": 0.01, "Zr": 0.01, "Sr": 0.01}, "lowest_empty_state_shares": {"Si": 0.01, "O": 0.37, "Hf": 0.27, "Zr": 0.35, "Sr": 0.0}, "threshold_shift_V": -0.605, "largest_force_left_eV_per_angstrom": 0.117, "dopants": {"Sr": {"effective_coordination_number": 6.15, "oxygen_bond_angstrom": 2.651, "share_of_its_oxygens_on_Si": 0.45, "share_of_its_oxygens_on_Hf": 0.64}, "Zr": {"effective_coordination_number": 5.14, "oxygen_bond_angstrom": 2.081, "share_of_its_oxygens_on_Si": 0.46, "share_of_its_oxygens_on_Hf": 0.58}}, "Si_O_Si_bridges": 41, "oxygens_on_one_Si": 15, "O_O_bonds": 0}, "structure_from_the_learned_potentials": {"cell_angstrom": [10.5, 10.5, 30.0], "elements": "Si O O Si Si Si Si O O Si Si O Si O O O O O O Si O O Si O O O O Si O Si O Si O O O O O O Si O O O Si O Si O Si Si O Si O Si Si O O Si O O O O O O O Si O Si O O O O O O O O O O Hf O O O O O O Hf Hf O Hf Hf Hf Hf O Hf O O Hf Hf Hf O O O O O O Hf Hf O O O O O O O Hf O O Hf O O O O O Hf O Hf O O O O O O O Hf O Hf O Hf Hf O O O Hf O Hf Hf Zr O O Zr O O O Zr O O Zr Sr O Sr O O Zr O O O Zr O", "tags": "1110011111001010100011011001101010001010101110000111001010011011011101011112112112111111121112112111212211211121221112212111221212211211211122111111111111111111111111", "positions_angstrom": [[0.13, 0.685, 14.502], [2.829, 5.536, 9.866], [4.337, 9.542, 9.696], [3.596, 3.694, 6.558], [5.059, 10.08, 8.378], [9.589, 4.781, 11.468], [2.232, 5.848, 14.671], [4.584, 9.247, 16.222], [6.895, 3.087, 10.733], [3.699, 9.57, 11.177], [6.963, 6.134, 8.145], [6.933, 4.547, 8.436], [1.103, 10.326, 11.998], [4.485, 0.013, 5.167], [8.301, 5.223, 15.22], [4.47, 0.942, 7.682], [0.505, 2.015, 15.382], [0.477, 1.61, 7.825], [4.698, 9.013, 7.23], [1.615, 8.083, 7.017], [6.203, 4.952, 12.827], [0.095, 6.062, 9.173], [4.222, 6.594, 6.511], [9.087, 4.008, 10.106], [7.45, 2.915, 14.569], [10.227, 4.294, 7.167], [6.672, 10.283, 8.544], [5.842, 3.763, 11.749], [3.882, 0.586, 11.688], [5.058, 1.201, 6.164], [7.813, 0.362, 11.64], [3.952, 9.093, 5.766], [9.852, 0.142, 9.632], [4.401, 7.62, 5.23], [2.312, 8.982, 5.807], [0.42, 6.954, 6.944], [9.4, 4.151, 12.927], [8.428, 6.353, 7.443], [3.754, 4.175, 9.67], [5.656, 6.439, 7.253], [2.084, 9.29, 11.237], [4.059, 3.789, 8.105], [2.883, 1.873, 11.628], [3.04, 2.527, 13.085], [7.718, 3.454, 9.385], [4.502, 2.638, 5.714], [7.608, 0.792, 7.645], [0.862, 3.185, 7.642], [8.03, 2.126, 8.517], [7.746, 7.311, 10.888], [10.266, 9.891, 15.38], [1.254, 5.177, 9.872], [9.959, 5.845, 7.683], [2.048, 3.235, 6.542], [10.11, 9.712, 12.008], [10.395, 0.1, 8.078], [6.881, 6.819, 9.606], [1.39, 3.783, 9.068], [3.802, 5.15, 5.909], [1.374, 1.306, 11.353], [4.36, 8.515, 12.148], [8.996, 0.065, 7.216], [1.361, 0.09, 13.594], [4.324, 2.167, 14.09], [0.916, 9.347, 7.817], [8.966, 10.046, 10.865], [3.318, 2.799, 10.402], [6.899, 7.571, 12.201], [6.688, 1.162, 6.329], [0.705, 4.954, 11.365], [2.917, 7.122, 7.425], [8.891, 6.255, 11.452], [1.206, 0.827, 20.496], [1.606, 3.515, 20.205], [7.269, 4.559, 18.947], [6.803, 0.244, 24.833], [8.204, 5.618, 17.287], [9.372, 1.428, 13.761], [8.733, 6.02, 23.193], [8.973, 10.069, 20.1], [3.314, 1.421, 15.327], [9.997, 3.98, 22.451], [5.484, 2.5, 12.695], [0.088, 0.308, 18.804], [9.95, 7.43, 19.119], [7.978, 7.687, 16.24], [3.089, 1.3, 19.226], [6.186, 6.29, 19.84], [0.311, 2.4, 21.518], [5.331, 5.82, 23.702], [9.226, 7.514, 21.097], [5.669, 2.216, 21.856], [6.033, 5.634, 16.831], [3.643, 9.412, 23.661], [6.842, 10.115, 19.801], [10.419, 5.9, 21.971], [7.67, 7.598, 22.486], [4.065, 2.447, 20.653], [2.255, 7.214, 18.38], [6.888, 9.481, 17.799], [6.715, 4.822, 24.676], [0.03, 5.601, 19.989], [0.435, 7.521, 22.956], [5.563, 9.863, 23.642], [2.903, 8.647, 19.663], [6.588, 8.32, 20.74], [7.477, 2.687, 22.743], [6.348, 6.018, 21.842], [6.823, 1.708, 20.033], [3.478, 7.643, 21.258], [2.055, 2.483, 22.577], [9.666, 2.644, 19.704], [2.807, 0.555, 22.405], [6.129, 7.891, 23.813], [10.141, 8.999, 17.8], [8.548, 9.694, 16.573], [4.304, 5.2, 19.835], [6.448, 0.276, 22.025], [4.689, 4.107, 22.679], [10.131, 6.017, 17.642], [3.576, 6.552, 24.204], [3.132, 4.242, 21.358], [0.899, 8.606, 20.182], [2.2, 2.801, 16.297], [8.612, 9.278, 23.104], [9.956, 0.812, 22.548], [8.958, 0.89, 17.697], [8.968, 2.407, 24.782], [4.983, 7.403, 18.485], [1.904, 5.646, 22.17], [4.523, 1.298, 23.229], [0.328, 4.072, 18.64], [6.554, 1.982, 17.111], [8.245, 0.936, 23.663], [7.921, 6.991, 18.83], [10.246, 9.332, 21.848], [8.369, 4.063, 23.877], [3.77, 2.255, 17.605], [1.152, 2.029, 17.971], [3.541, 10.314, 20.754], [2.526, 7.679, 22.96], [1.522, 9.61, 22.709], [7.825, 2.583, 18.501], [5.902, 7.865, 16.632], [6.23, 4.714, 14.958], [7.62, 10.113, 14.834], [4.941, 4.653, 10.707], [5.024, 6.815, 12.843], [2.109, 4.412, 17.688], [3.207, 6.345, 15.97], [2.139, 10.134, 18.313], [3.52, 5.825, 17.894], [9.184, 3.686, 17.167], [1.029, 6.931, 14.565], [5.004, 0.793, 16.716], [9.17, 7.332, 13.973], [5.441, 0.98, 14.493], [1.973, 8.669, 16.119], [1.634, 4.357, 15.04], [3.3, 5.938, 13.424], [7.269, 1.046, 13.516], [8.492, 8.608, 10.326], [5.748, 6.868, 14.668], [4.616, 3.544, 14.993], [9.364, 3.42, 14.78], [4.849, 0.194, 18.744]]}, "structure_after_r2SCAN": {"cell_angstrom": [10.5, 10.5, 30.0], "elements": "Si O O Si Si Si Si O O Si Si O Si O O O O O O Si O O Si O O O O Si O Si O Si O O O O O O Si O O O Si O Si O Si Si O Si O Si Si O O Si O O O O O O O Si O Si O O O O O O O O O O Hf O O O O O O Hf Hf O Hf Hf Hf Hf O Hf O O Hf Hf Hf O O O O O O Hf Hf O O O O O O O Hf O O Hf O O O O O Hf O Hf O O O O O O O Hf O Hf O Hf Hf O O O Hf O Hf Hf Zr O O Zr O O O Zr O O Zr Sr O Sr O O Zr O O O Zr O", "tags": "1110011111001010100011011001101010001010101110000111001010011011011101011112112112111111121112112111212211211121221112212111221212211211211122111111111111111111111111", "positions_angstrom": [[0.166, 0.616, 14.451], [2.833, 5.53, 9.857], [4.348, 9.51, 9.682], [3.596, 3.694, 6.558], [5.059, 10.08, 8.378], [9.591, 4.751, 11.45], [2.279, 5.788, 14.618], [4.643, 9.186, 16.167], [6.906, 3.065, 10.712], [3.694, 9.533, 11.158], [6.963, 6.134, 8.145], [6.933, 4.547, 8.436], [1.11, 10.289, 11.947], [4.485, 0.013, 5.167], [8.351, 5.152, 15.156], [4.47, 0.942, 7.682], [0.551, 1.949, 15.317], [0.477, 1.61, 7.825], [4.698, 9.013, 7.23], [1.615, 8.083, 7.017], [6.237, 4.923, 12.786], [0.104, 6.068, 9.166], [4.222, 6.594, 6.511], [9.098, 4.001, 10.069], [7.484, 2.85, 14.51], [10.227, 4.294, 7.167], [6.672, 10.283, 8.544], [5.852, 3.737, 11.724], [3.87, 0.554, 11.654], [5.058, 1.201, 6.164], [7.816, 0.322, 11.592], [3.952, 9.093, 5.766], [9.861, 0.138, 9.623], [4.401, 7.62, 5.23], [2.312, 8.982, 5.807], [0.42, 6.954, 6.944], [9.404, 4.075, 12.879], [8.428, 6.353, 7.443], [3.746, 4.16, 9.67], [5.656, 6.439, 7.253], [2.079, 9.256, 11.162], [4.059, 3.789, 8.105], [2.877, 1.845, 11.604], [3.046, 2.5, 13.056], [7.721, 3.453, 9.377], [4.502, 2.638, 5.714], [7.608, 0.792, 7.645], [0.862, 3.185, 7.642], [8.03, 2.126, 8.517], [7.76, 7.298, 10.872], [10.307, 9.815, 15.316], [1.259, 5.179, 9.87], [9.959, 5.845, 7.683], [2.048, 3.235, 6.542], [10.12, 9.672, 11.973], [10.395, 0.1, 8.078], [6.871, 6.813, 9.601], [1.39, 3.783, 9.068], [3.802, 5.15, 5.909], [1.371, 1.276, 11.314], [4.332, 8.483, 12.147], [8.996, 0.065, 7.216], [1.399, 0.037, 13.536], [4.35, 2.12, 14.04], [0.916, 9.347, 7.817], [8.976, 10.01, 10.84], [3.313, 2.777, 10.382], [6.903, 7.591, 12.168], [6.688, 1.162, 6.329], [0.706, 4.955, 11.354], [2.917, 7.122, 7.425], [8.875, 6.216, 11.437], [1.281, 0.749, 20.424], [1.676, 3.419, 20.127], [7.333, 4.472, 18.873], [6.879, 0.145, 24.76], [8.266, 5.543, 17.224], [9.405, 1.356, 13.717], [8.809, 5.922, 23.12], [9.04, 9.967, 20.037], [3.345, 1.359, 15.262], [10.073, 3.881, 22.378], [5.476, 2.471, 12.647], [0.148, 0.242, 18.748], [10.009, 7.347, 19.056], [8.036, 7.61, 16.183], [3.145, 1.23, 19.154], [6.238, 6.209, 19.775], [0.383, 2.305, 21.457], [5.406, 5.722, 23.629], [9.297, 7.414, 21.032], [5.737, 2.13, 21.795], [6.099, 5.561, 16.773], [3.719, 9.313, 23.588], [6.912, 10.024, 19.752], [10.489, 5.802, 21.907], [7.745, 7.5, 22.413], [4.13, 2.336, 20.596], [2.313, 7.142, 18.292], [6.942, 9.398, 17.747], [6.791, 4.723, 24.603], [0.103, 5.516, 19.919], [0.511, 7.422, 22.884], [5.639, 9.764, 23.569], [2.956, 8.561, 19.589], [6.651, 8.227, 20.672], [7.553, 2.588, 22.67], [6.426, 5.911, 21.757], [6.879, 1.621, 19.96], [3.545, 7.551, 21.174], [2.131, 2.385, 22.504], [9.731, 2.539, 19.631], [2.883, 0.456, 22.332], [6.204, 7.792, 23.74], [10.196, 8.922, 17.739], [8.602, 9.613, 16.539], [4.356, 5.102, 19.762], [6.524, 0.177, 21.952], [4.765, 4.008, 22.606], [10.186, 5.947, 17.572], [3.652, 6.453, 24.131], [3.196, 4.136, 21.299], [0.959, 8.52, 20.112], [2.245, 2.739, 16.232], [8.688, 9.179, 23.031], [10.032, 0.713, 22.475], [9.003, 0.804, 17.645], [9.044, 2.309, 24.709], [5.025, 7.318, 18.419], [1.98, 5.548, 22.097], [4.599, 1.199, 23.156], [0.389, 3.989, 18.581], [6.61, 1.907, 17.05], [8.321, 0.837, 23.59], [7.979, 6.909, 18.763], [10.327, 9.232, 21.798], [8.445, 3.964, 23.804], [3.818, 2.2, 17.538], [1.205, 1.951, 17.89], [3.6, 10.217, 20.67], [2.602, 7.58, 22.887], [1.598, 9.512, 22.636], [7.882, 2.503, 18.439], [5.957, 7.805, 16.583], [6.273, 4.657, 14.913], [7.653, 10.039, 14.803], [4.945, 4.626, 10.687], [5.051, 6.782, 12.82], [2.146, 4.35, 17.618], [3.267, 6.255, 15.904], [2.187, 10.057, 18.254], [3.575, 5.742, 17.83], [9.237, 3.604, 17.086], [1.094, 6.887, 14.507], [5.052, 0.733, 16.654], [9.237, 7.292, 13.957], [5.466, 0.925, 14.43], [2.033, 8.609, 16.075], [1.664, 4.304, 14.978], [3.338, 5.868, 13.358], [7.3, 0.972, 13.499], [8.536, 8.567, 10.283], [5.787, 6.815, 14.629], [4.657, 3.489, 14.951], [9.401, 3.346, 14.748], [4.891, 0.128, 18.655]]}, "run_times": ["melt and quench of 2 cells with the learned potential PET-MAD, 64 runs (166 atoms): 2,000 to 5,212 s each on 4 vCPUs (AMD EPYC, Intel Xeon).", "r²SCAN relaxation, 128 runs (166 atoms): 101 to 847 s each on 16 vCPUs (AMD EPYC, Intel Xeon).", "HSE06 single point, 4 runs (166 atoms): 490 to 643 s each on 16 vCPUs (AMD EPYC)."]}